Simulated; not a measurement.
{"formula": "CaIn6Te10", "space_group": "C2", "property": "refractive index and optical absorption", "method": {"name": "r²SCAN+rVV10 by independent particles, moved to HSE06's gap, without excitons, local fields, phonons or spin–orbit coupling", "program": "dft", "known_error": "In our tests on 54 crystals with direct gaps over 1.2 eV, it missed the refractive index measured below the gap by 3% on average, while Abbe numbers were about a quarter too high, and absorption near the edge was often only half the measured."}, "notes": ["If p, d or f levels of Te form a band edge, spin–orbit coupling mixes them, which can shrink the spread between polarisations.", "The onsets share the error of HSE06's gap. In our tests on 150 semiconductors to which it gave 1 to 4 eV, HSE06 missed the measured gap by 0.3 eV on average, and was up to about 1 eV too narrow in ionic ones.", "The remaining notes are on the crystal's structure and ground state.", "The gap in r²SCAN+rVV10 is typically 20 to 30% too narrow, by our tests.", "With spin–orbit coupling a gap in r²SCAN+rVV10 is usually too narrow, so it needn't be nearer the real one than the gap without."], "caution": "Some of these results are doubtful; see the notes after them.", "structure": {"cell": {"a": 15.385, "b": 15.035, "c": 10.649, "beta": 90.52}, "sites": [["Ca", "4c", 0.1274, 0.0024, 0.2543], ["In", "4c", 0.0377, 0.6623, 0.3291], ["In", "4c", 0.0462, 0.174, 0.8278], ["In", "4c", 0.1439, 0.8604, 0.5736], ["In", "4c", 0.2075, 0.2394, 0.1279], ["In", "4c", 0.216, 0.5243, 0.1569], ["In", "4c", 0.2451, 0.2939, 0.749], ["Te", "2a", 0, 0.0404, 0], ["Te", "2b", 0, 0.9658, 0.5], ["Te", "4c", 0.0541, 0.4897, 0.2508], ["Te", "4c", 0.085, 0.7969, 0.1605], ["Te", "4c", 0.0953, 0.2075, 0.3289], ["Te", "4c", 0.1166, 0.3302, 0.9341], ["Te", "4c", 0.1312, 0.6752, 0.5651], ["Te", "4c", 0.1675, 0.8762, 0.8355], ["Te", "4c", 0.1842, 0.1257, 0.6674], ["Te", "4c", 0.2093, 0.5769, 0.905], ["Te", "4c", 0.2192, 0.4252, 0.5689]], "relaxed_in": "r²SCAN+rVV10", "starting_structure": "a guess, made by putting other elements into another crystal's structure, and relaxing or resizing it with learned potentials"}, "values": {"refractive_index_at_long_wavelengths": 2.83, "electronic_permittivity": 8.03, "refractive_index_at_589_nm": 3.33, "refractive_index_at_589_nm_by_polarisation": {"at 41° from a": 3.23, "along b": 3.37, "at 41° from c": 3.39}, "birefringence_at_long_wavelengths": 0.055, "birefringence_at_589_nm": 0.16, "abbe_number": null, "onset_of_direct_absorption_at_1_per_μm_eV": 1.9, "onset_above_band_gap_eV": 0.2, "onset_of_direct_absorption_at_10_per_μm_eV": 2.64, "direct_absorption_at_589_nm_per_μm": 3.6, "efficiency_of_an_ideal_solar_cell_0.5_μm_thick_by_direct_absorption_percent": 23.5}, "ground_state": {"method": "r²SCAN+rVV10", "program": "dft", "energy_above_hull_meV_per_atom": 6, "magnetic_order": "none"}, "notes_on_the_results": {"notes": ["Every transition is moved up by 0.37 eV, which makes the least direct gap 1.70 eV, as in HSE06. That is also its band gap.", "The transition across r²SCAN+rVV10's least direct gap, at Γ, is allowed: its Kane energy 2|p|²/m is 1.81 eV, as a mean over polarisations.", "Some polarisation reaches 1 per μm at 1.75 eV, and at 2.02 eV all of them do, a spread of 0.27 eV. The first polarisation lies at 29° from c and the last along b, 90° apart.", "Up to 9 eV, the mean ε₂, smoothed by 0.1 eV, has a peak of 12 at 3.8 eV.", "Light of 589 nm lies above the direct gap, so the index there is the real part of a complex one, which we haven't tested and which can change fast with the wavelength. The mean index rises by 0.2757 from 656 to 486 nm, for an Abbe number of 8.5, which doesn't count, since the crystal absorbs at or near those wavelengths.", "Sunlight (AM1.5G) offers 22.5 mA/cm² above the band gap of 1.70 eV, of which a film 500 nm thick on a mirror, with no reflection at its front, absorbs 18.3. With only the radiative loss of a perfect absorber with that gap, a film's efficiency would be 23.5%.", "Spin–orbit coupling, which is left out, narrows the least direct gap by 0.18 eV, and may move the onsets by as much. The absorption at 589 nm could then be much stronger.", "The remaining notes are on the crystal's structure and ground state.", "The ground state's band edges weren't searched for again with spin–orbit coupling, so its gap with that may be too wide."]}, "run_times": {"this_property": ["HSE06 single point with band energies (34 atoms, 4 k-points, bands at 4 k-points): 1.7 min on 32 vCPUs (Intel Xeon).", "r²SCAN+rVV10 single point with independent-particle optics (34 atoms, 16 k-points, 465 bands, k·p interpolation between the k-points): 3.6 min on 16 vCPUs (Intel Xeon).", "r²SCAN+rVV10 single point with independent-particle optics (34 atoms, 16 k-points, 1 k-point for the optics, 67 empty bands): 94 s on 16 vCPUs (Intel Xeon).", "Together these used 2.3 vCPU-hours."]}}